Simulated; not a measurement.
{"formula": "K2Ag2GeS4", "space_group": "Fddd", "property": "lattice thermal conductivity", "of": {"temperature_K": 300}, "method": {"name": "the phonons' Boltzmann equation with three-phonon, four-phonon and isotope scattering, and wave-like tunnelling between branches, on forces from r²SCAN", "program": "The DFT code, phono3py 4.13 and FourPhonon 1.3, with our own scripts for the force constants", "known_error": "In our test of r²SCAN near 300 K on 7 crystals with such strongly damped phonons, it was typically a factor of 1.4 from the measured value, and mostly too low."}, "notes": ["The conductivity is a mean over directions, for the perfect lattice as it is at 0 K, whether or not that survives to this temperature.", "The force constants were fitted to the forces in 78 randomly displaced supercells, with Born charges found by perturbation theory with r²SCAN.", "The strongest bonds set the cubic forces' share, which says little of a loosely held atom.", "The carriers' medians are weighted by the heat that each mode carries, and that of the free path needn't be the product of the other two. These medians follow whichever modes still carry the heat, so more scattering can raise them.", "The carriers' speed along a direction is only its part that way, and the figures that name no direction are of the mean.", "Branches are counted from the lowest at each wavevector.", "The phonons' mesh has 324 wavevectors, and a listed mode's share of the heat is that of all its equivalent wavevectors together. The modes nearest Γ also stand for the longer waves that the mesh misses, so their shares, and those of the lowest frequencies, depend on the mesh. The four-phonon rates are sampled at random, so the lifetime and share of a mode that is scattered mostly that way can be far off.", "Tunnelling between branches is in the conductivity, and is left out of the shares of the heat and of the medians.", "Wavevectors q are in the reciprocal axes of the conventional cell.", "The remaining notes are on the crystal's structure and ground state.", "The crystal's relaxation began in space group C2/c with 18 atoms in the primitive cell, and ended within 0.03 Å of the higher symmetry of space group Fddd.", "r²SCAN puts Cu's and Ag's filled d levels too high, so such a compound's gap is typically 0.6 to 1.1 eV too narrow, and can close."], "caution": "Some of these results are doubtful; see the notes after them.", "structure": {"origin_choice": 2, "cell": {"a": 6.378, "b": 13.378, "c": 21.075}, "sites": [["K", "16g", 0.125, 0.125, 0.3123], ["Ag", "16g", 0.125, 0.125, 0.5516], ["Ge", "8a", 0.125, 0.125, 0.125], ["S", "32h", 0.0668, 0.273, 0.4357]], "relaxed_in": "r²SCAN", "starting_structure": "a measured one from the Crystallography Open Database"}, "values": {"conductivity_W_per_m_K": 0.62, "conductivity_by_axis_W_per_m_K": {"a": 0.85, "b": 0.4, "c": 0.6}, "isotopically_pure_conductivity_W_per_m_K": 0.62, "conductivity_in_100_nm_grains_W_per_m_K": 0.54, "conductivity_by_axis_within_one_100_nm_grain_W_per_m_K": {"a": 0.73, "b": 0.38, "c": 0.49}, "frequency_below_which_heat_is_carried_in_100_nm_grains_cm-1": {"50%": 41, "90%": 272}, "percent_of_heat_by_the_lowest_three_branches_in_100_nm_grains": 45, "lattice_thermal_diffusivity_mm2_per_s": 0.4, "isochoric_heat_capacity_MJ_per_m3_K": 1.54, "heat_carriers": {"median_free_path_nm": 4.6, "median_speed_km_per_s": 1.5, "median_lifetime_ps": 3.8, "percent_of_heat_capacity_that_carries_half_the_heat": 1.1}, "heat_carriers_along_the_best_direction": {"median_speed_km_per_s": 1.3, "median_lifetime_ps": 2.6, "percent_of_heat_capacity_that_carries_half_the_heat": 1.5}, "heat_carriers_along_the_worst_direction": {"median_speed_km_per_s": 0.89, "median_lifetime_ps": 3.9, "percent_of_heat_capacity_that_carries_half_the_heat": 0.53}, "frequency_below_which_heat_is_carried_cm-1": {"50%": 28, "90%": 258}, "percent_of_heat_by_frequency_cm-1": {"0 to 50": 64, "50 to 100": 16, "100 to 150": 6, "150 to 200": 1, "200 to 250": 2, "250 to 300": 6, "over 300": 5}, "percent_of_heat_by_branch": {"1": 12, "2": 30, "3": 13, "4": 2, "5": 3, "6": 2, "7 to 54": 38}, "modes_that_carry_the_most_heat": [{"branch": 2, "at": "q = (1/9, 0, 0)", "equivalent_wavevectors": 2, "frequency_cm-1": 13, "speed_km_per_s": 2.2, "lifetime_ps": 80, "percent_of_heat": 7.6}, {"branch": 2, "at": "q = (0, 0, 1/3)", "equivalent_wavevectors": 2, "frequency_cm-1": 11, "speed_km_per_s": 2.1, "lifetime_ps": 95, "percent_of_heat": 7.1}, {"branch": 2, "at": "q = (1/9, 1/3, 0)", "equivalent_wavevectors": 4, "frequency_cm-1": 20, "speed_km_per_s": 1.8, "lifetime_ps": 21, "percent_of_heat": 3.2}, {"branch": 3, "at": "q = (0, 0, 1/3)", "equivalent_wavevectors": 2, "frequency_cm-1": 16, "speed_km_per_s": 2.7, "lifetime_ps": 24, "percent_of_heat": 3.1}, {"branch": 3, "at": "q = (1/9, 0, 0)", "equivalent_wavevectors": 2, "frequency_cm-1": 22, "speed_km_per_s": 3.6, "lifetime_ps": 8.7, "percent_of_heat": 2.3}, {"branch": 3, "at": "q = (1/9, 0, 1/3)", "equivalent_wavevectors": 4, "frequency_cm-1": 28, "speed_km_per_s": 3.0, "lifetime_ps": 6.1, "percent_of_heat": 1.9}, {"branch": 2, "at": "q = (1/9, 1/3, 1/3)", "equivalent_wavevectors": 8, "frequency_cm-1": 22, "speed_km_per_s": 1.7, "lifetime_ps": 7.7, "percent_of_heat": 1.8}, {"branch": 1, "at": "q = (0, 0, 1/3)", "equivalent_wavevectors": 2, "frequency_cm-1": 9, "speed_km_per_s": 1.7, "lifetime_ps": 33, "percent_of_heat": 1.7}], "heat_capacity_weighted_anharmonic_linewidth_percent_of_frequency": 5.9, "that_linewidth_without_four_phonon_scattering_percent": 3.8, "cubic_forces_at_classical_thermal_displacements_percent_of_harmonic": 23, "four_phonon_percent_of_heat_carrying_phonons_scattering": 25, "tunnelling_percent_of_conductivity": 29}, "ground_state": {"method": "r²SCAN", "program": "dft", "energy_above_hull_meV_per_atom": 0, "magnetic_order": "none"}, "notes_on_the_results": {"notes": ["The conductivity would be 29% higher without four-phonon scattering, and 2% higher in the relaxation-time approximation.", "Our own correction for the longest sound waves, which phono3py's mesh samples poorly, gives 9% of the conductivity.", "The grains' walls are taken to scatter every phonon. The conductivity in grains includes 0.18 W/(m K) of tunnelling, which was calculated again with the walls' scattering added to the modes' widths. The values by axis within one grain include tunnelling.", "Tunnelling isn't calculated again for the mean values without four-phonon scattering and with one isotope of each element, but is held at 0.18 W/(m K).", "By the fitted force constants, the lowest optical mode at Γ is 30 cm⁻¹, with 57% of its kinetic energy on K and 27% on S; and the lowest mode of the waves that double the cell, at the zone-boundary point q = (0, 0, 1), is 24 cm⁻¹, moving the atoms mostly along b, with 58% of its kinetic energy on Ag, 18% on S and 15% on K. Under 40 cm⁻¹ the fit can be off by tens of cm⁻¹, and can hide a weak instability. A mode can be low because its atoms are heavy, so these shares needn't show which atom is held most loosely.", "At 300 K its phonons are strongly damped. Heat then also shifts their frequencies, which is left out, and can change the value by a third or more.", "A separate calculation of its harmonic spectrum, by frozen waves, found no imaginary mode at its own wavevectors."]}, "run_times": {"this_property": ["Drawing of randomly displaced supercells: 2 s on 4 vCPUs (AMD EPYC).", "r²SCAN single point, 82 runs: from 10 s (54 atoms, 6 k-points) to 46 s (90 atoms, 9 k-points) on 16 vCPUs, summing to 29 min.", "r²SCAN DFPT permittivity and Born charges with their ground state (18 atoms, 48 k-points, further k-points of its own for the field's response): 75 s on 16 vCPUs (AMD EPYC).", "phono3py and FourPhonon, phonon Boltzmann transport with three-phonon scattering and randomly sampled four-phonon processes, after a fit of force constants to given forces (18 atoms, 324 three-phonon q-points): 5.0 min on 16 vCPUs (AMD EPYC).", "Together these used 9.5 vCPU-hours."]}}